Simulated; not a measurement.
{"material": "amorphous SiO₂/largely crystalline HfO₂ with an oxide layer of 75% Pa and 25% B", "family": "dipole layers between amorphous silica and largely crystalline hafnia", "design": {"dopant": "B", "codopant": "Pa", "share": 75}, "added_cations_1e14_per_cm2": {"B": 1.81, "Pa": 5.44}, "method": "Learned potentials made this structure. NEP89 quenched the two films, and PET-MAD relaxed them, and then, with every mass set to 25 u, melted the middle of the stack at 5000 K, held it at 3200 K for 4.5 ps, cooled it to 1400 K in 9 ps and then to 100 K, and relaxed it. r²SCAN at 500 eV (PAW, Γ point, dipole correction) then relaxed it for up to 12 steps, towards 0.12 eV/Å. Atoms tagged 0 stayed where the potentials put them, and those tagged 2 moved as one body. The undoped stacks' and crystalline oxides' values were calculated beforehand in the DFT code, with the same PAW files. A threshold shift is the vacuum step of a blank, which is the same stack with a layer of HfO₂, less this stack's.", "check_against_measurements": "This method missed its check: for six elements, differences between mean shifts were 0.32 V off, where 0.25 was allowed and predicting no change gives 0.44. That supports a large change's direction, and not its size. The other quantities are unchecked. No measured shift was compared for B. No measured shift was compared for Pa.", "limits": "There is no silicon channel, gate metal or fixed charge, and the layer was put at the interface by hand. The potentials have no explicit long-range electrostatics. PET-MAD's energies favour large dipoles more than r²SCAN's do, so it probably exaggerates differences between layers. The slab's free faces can set its gap. The melt's height is fixed by an assumed volume for each oxide, which the added thickness mostly repeats.", "note": "This is one small glass. Its step scatters from glass to glass by 0.6 to 1.2 V, depending on the layer, so only the mean of many is a prediction. A state's shares are as the DFT code divides it among the atoms, and another division would give other shares.", "zero_of_the_shifts": "The blank only adds HfO₂ to HfO₂, which should shift nothing, yet its vacuum step lies 0.26 ± 0.05 V from that of the stack with no layer, for an unknown cause. So the zero of these shifts is unsure by about that much, and those from the blank were mostly more negative than the measured ones. This layer's mean shift is negative from the blank and positive from the stack with no layer, so the calculation doesn't show which way it moves a threshold.", "threshold_shift_of_all_cells_V": {"mean": -0.244, "standard_error": 0.064, "cells": 126, "mean_from_the_stack_with_no_layer": 0.022}, "r2SCAN": {"vacuum_step_hafnia_less_silica_eV": -1.499, "slab_gap_eV": 2.934, "highest_filled_state_shares": {"O": 0.95, "Si": 0.0, "Hf": 0.05, "Pa": 0.0, "B": 0.0}, "lowest_empty_state_shares": {"O": 0.1, "Si": 0.0, "Hf": 0.0, "Pa": 0.89, "B": 0.0}, "threshold_shift_V": 0.483, "largest_force_left_eV_per_angstrom": 0.104, "dopants": {"B": {"effective_coordination_number": 2.97, "oxygen_bond_angstrom": 1.377, "share_of_its_oxygens_on_Si": 0.5, "share_of_its_oxygens_on_Hf": 0.17}, "Pa": {"effective_coordination_number": 5.23, "oxygen_bond_angstrom": 2.185, "share_of_its_oxygens_on_Si": 0.22, "share_of_its_oxygens_on_Hf": 0.43}}, "Si_O_Si_bridges": 44, "oxygens_on_one_Si": 8, "O_O_bonds": 0}, "structure_from_the_learned_potentials": {"cell_angstrom": [10.5, 10.5, 30.0], "elements": "O Si O O O Si Si Si Si O O Si O O O O Si O O O O O O Si O Si O O O O O Si O O O O Si O O Si O O Si O Si Si O O O Si Si Si Si O Si Si O Si O O O Si Si O O O O O O O O O O Hf O O O Hf Hf Hf O O O Hf O O O O Hf Hf Hf Hf O Hf Hf O O O O O Hf Hf O O O Hf Hf Hf O O O O O O O Hf O O O O O O O Hf O O Hf Hf Hf O O Hf O O O O Hf O O O O O O Hf Pa O B O O O O O Pa O O Pa O O O O O O O O O Pa Pa O B Pa", "tags": "10011101111111000001100011010111011110101011100001010001110100000111000122221112212121111111212211222121222122221112111221121212211122112211221211111111111111111111111111", "positions_angstrom": [[4.817, 7.474, 13.927], [4.524, 10.298, 6.052], [1.972, 4.996, 6.598], [2.969, 10.492, 9.729], [2.522, 2.573, 10.176], [3.247, 7.011, 13.701], [3.104, 3.962, 7.168], [0.329, 5.52, 11.635], [2.98, 1.168, 10.828], [0.792, 8.414, 10.662], [7.624, 6.435, 13.634], [1.112, 8.258, 12.252], [1.959, 0.841, 12.003], [7.378, 2.581, 10.131], [4.598, 0.019, 7.69], [3.506, 0.895, 5.388], [0.924, 6.164, 7.063], [7.426, 4.479, 6.445], [9.435, 8.549, 8.762], [10.33, 4.216, 12.433], [6.979, 0.471, 11.661], [1.912, 10.171, 6.993], [0.801, 6.593, 8.632], [9.848, 1.529, 6.396], [0.564, 6.76, 12.723], [6.751, 5.839, 12.4], [3.828, 8.836, 5.828], [9.145, 1.962, 11.917], [4.62, 3.964, 6.501], [6.379, 9.195, 15.469], [4.174, 4.301, 11.117], [10.402, 7.504, 9.628], [3.237, 8.404, 8.346], [4.388, 10.35, 16.31], [5.783, 4.717, 13.119], [1.651, 5.044, 10.779], [1.259, 0.514, 13.409], [7.57, 10.186, 7.645], [0.321, 9.179, 15.827], [2.565, 8.672, 6.872], [0.556, 9.536, 13.094], [9.697, 3.078, 6.803], [5.53, 10.365, 11.4], [3.245, 5.495, 13.181], [4.25, 4.302, 12.742], [2.15, 1.126, 6.272], [9.974, 0.565, 7.709], [9.91, 5.659, 6.679], [6.497, 2.114, 7.032], [2.879, 4.156, 10.158], [7.138, 0.727, 6.462], [8.081, 1.363, 10.911], [8.919, 4.444, 7.151], [8.658, 4.427, 8.769], [4.135, 9.626, 8.975], [7.341, 4.144, 9.706], [5.364, 9.483, 10.01], [9.747, 2.841, 13.122], [6.092, 4.233, 8.647], [2.698, 8.077, 12.59], [2.488, 2.455, 7.167], [8.942, 10.105, 8.527], [6.124, 3.7, 7.104], [1.508, 7.546, 6.389], [8.492, 1.073, 5.617], [7.293, 5.101, 11.024], [8.818, 0.297, 9.958], [9.806, 6.313, 10.6], [3.309, 4.565, 8.633], [6.03, 0.002, 5.516], [0.724, 1.404, 5.539], [4.507, 1.117, 11.396], [3.597, 2.711, 22.794], [5.347, 3.828, 23.075], [0.1, 5.238, 22.593], [5.34, 5.198, 24.544], [1.818, 6.578, 20.706], [7.136, 0.275, 20.479], [7.029, 5.481, 20.427], [7.1, 1.245, 24.184], [7.098, 10.488, 22.602], [8.876, 1.383, 20.724], [1.846, 10.448, 24.556], [5.456, 2.784, 19.181], [7.094, 7.962, 22.785], [2.106, 8.14, 17.29], [8.754, 8.016, 17.024], [1.834, 1.405, 20.722], [1.898, 8.137, 19.384], [3.64, 0.355, 20.54], [0.034, 5.529, 20.458], [1.801, 2.828, 19.202], [3.585, 5.238, 22.593], [8.861, 2.858, 19.198], [8.851, 3.826, 23.078], [8.844, 5.201, 24.545], [7.093, 4.176, 18.93], [5.267, 4.093, 20.845], [8.852, 10.449, 24.554], [5.348, 10.449, 24.558], [5.345, 9.079, 23.085], [3.568, 5.454, 20.478], [3.594, 10.487, 22.601], [2.502, 7.037, 15.118], [0.1, 2.711, 22.795], [3.591, 6.49, 24.178], [1.848, 3.829, 23.081], [0.124, 0.303, 20.449], [0.099, 10.489, 22.597], [0.093, 7.963, 22.788], [5.351, 2.391, 24.604], [1.84, 7.642, 24.608], [8.389, 5.593, 16.137], [8.654, 3.294, 14.196], [3.638, 1.813, 19.082], [3.598, 1.242, 24.184], [0.09, 4.216, 19.0], [0.313, 1.791, 13.79], [8.636, 2.823, 17.107], [1.85, 2.391, 24.612], [5.345, 7.639, 24.606], [8.821, 4.113, 20.929], [7.118, 1.645, 18.97], [7.092, 6.492, 24.174], [5.619, 5.563, 16.18], [7.09, 5.237, 22.589], [5.311, 8.165, 19.266], [8.845, 9.079, 23.081], [0.099, 1.24, 24.185], [3.222, 4.059, 15.776], [5.325, 9.354, 20.96], [8.614, 8.043, 19.107], [7.101, 2.712, 22.791], [8.841, 7.641, 24.605], [6.953, 6.882, 18.8], [0.703, 9.77, 18.72], [1.843, 9.079, 23.082], [3.593, 7.962, 22.794], [1.811, 9.359, 21.003], [6.074, 2.161, 14.79], [1.844, 5.199, 24.555], [8.848, 2.392, 24.611], [8.973, 9.332, 20.748], [0.093, 6.493, 24.178], [0.278, 7.23, 16.355], [5.939, 7.174, 11.858], [5.272, 9.304, 16.29], [5.117, 8.169, 17.102], [2.112, 1.771, 17.041], [5.354, 2.889, 17.103], [0.068, 7.176, 18.86], [3.81, 2.94, 13.461], [3.467, 5.707, 16.85], [3.567, 9.488, 19.041], [3.595, 6.872, 18.892], [1.944, 10.278, 16.843], [0.084, 1.734, 18.933], [3.422, 4.346, 18.718], [8.766, 6.607, 20.569], [5.256, 9.356, 12.624], [1.254, 5.584, 16.94], [1.912, 4.052, 20.9], [5.414, 1.372, 20.767], [5.302, 6.637, 20.69], [7.011, 9.393, 18.997], [7.048, 7.16, 15.764], [7.338, 3.611, 15.859], [2.318, 0.381, 14.637], [5.378, 8.024, 12.763], [4.148, 2.094, 15.442]]}, "structure_after_r2SCAN": {"cell_angstrom": [10.5, 10.5, 30.0], "elements": "O Si O O O Si Si Si Si O O Si O O O O Si O O O O O O Si O Si O O O O O Si O O O O Si O O Si O O Si O Si Si O O O Si Si Si Si O Si Si O Si O O O Si Si O O O O O O O O O O Hf O O O Hf Hf Hf O O O Hf O O O O Hf Hf Hf Hf O Hf Hf O O O O O Hf Hf O O O Hf Hf Hf O O O O O O O Hf O O O O O O O Hf O O Hf Hf Hf O O Hf O O O O Hf O O O O O O Hf Pa O B O O O O O Pa O O Pa O O O O O O O O O Pa Pa O B Pa", "tags": "10011101111111000001100011010111011110101011100001010001110100000111000122221112212121111111212211222121222122221112111221121212211122112211221211111111111111111111111111", "positions_angstrom": [[4.754, 7.419, 13.913], [4.524, 10.298, 6.052], [1.972, 4.996, 6.598], [2.954, 10.489, 9.693], [2.478, 2.556, 10.153], [3.215, 6.903, 13.652], [3.104, 3.962, 7.168], [0.308, 5.495, 11.607], [2.963, 1.157, 10.79], [0.781, 8.385, 10.668], [7.587, 6.387, 13.629], [1.058, 8.224, 12.26], [1.952, 0.797, 11.962], [7.368, 2.582, 10.148], [4.598, 0.019, 7.69], [3.506, 0.895, 5.388], [0.924, 6.164, 7.063], [7.426, 4.479, 6.445], [9.435, 8.549, 8.762], [10.312, 4.19, 12.41], [6.955, 0.454, 11.68], [1.912, 10.171, 6.993], [0.801, 6.593, 8.632], [9.848, 1.529, 6.396], [0.515, 6.723, 12.721], [6.721, 5.815, 12.375], [3.828, 8.836, 5.828], [9.128, 1.922, 11.927], [4.62, 3.964, 6.501], [6.517, 9.039, 15.395], [4.178, 4.222, 11.064], [10.391, 7.496, 9.62], [3.237, 8.404, 8.346], [4.417, 10.076, 16.111], [5.764, 4.676, 13.06], [1.637, 5.028, 10.762], [1.253, 0.479, 13.36], [7.57, 10.186, 7.645], [0.572, 8.884, 15.722], [2.565, 8.672, 6.872], [0.504, 9.53, 13.058], [9.697, 3.078, 6.803], [5.51, 10.341, 11.403], [3.233, 5.41, 13.081], [4.257, 4.215, 12.682], [2.15, 1.126, 6.272], [9.974, 0.565, 7.709], [9.91, 5.659, 6.679], [6.497, 2.114, 7.032], [2.859, 4.134, 10.138], [7.138, 0.727, 6.462], [8.052, 1.346, 10.916], [8.919, 4.444, 7.151], [8.658, 4.427, 8.769], [4.135, 9.626, 8.975], [7.34, 4.138, 9.698], [5.352, 9.461, 10.018], [9.758, 2.81, 13.103], [6.092, 4.233, 8.647], [2.636, 8.028, 12.626], [2.488, 2.455, 7.167], [8.942, 10.105, 8.527], [6.124, 3.7, 7.104], [1.508, 7.546, 6.389], [8.492, 1.073, 5.617], [7.293, 5.113, 11.004], [8.789, 0.29, 9.958], [9.787, 6.296, 10.581], [3.309, 4.565, 8.633], [6.03, 0.002, 5.516], [0.724, 1.404, 5.539], [4.488, 1.094, 11.37], [3.789, 2.484, 22.679], [5.539, 3.601, 22.96], [0.292, 5.011, 22.478], [5.532, 4.972, 24.429], [1.997, 6.358, 20.598], [7.336, 0.069, 20.38], [7.233, 5.264, 20.298], [7.292, 1.018, 24.07], [7.29, 10.262, 22.488], [9.086, 1.168, 20.616], [2.038, 10.222, 24.442], [5.648, 2.564, 19.102], [7.286, 7.735, 22.671], [2.258, 7.872, 17.217], [8.996, 7.891, 16.951], [2.015, 1.19, 20.602], [2.08, 7.918, 19.3], [3.83, 0.137, 20.436], [0.221, 5.299, 20.353], [2.008, 2.601, 19.089], [3.777, 5.012, 22.478], [9.079, 2.622, 19.091], [9.042, 3.6, 22.963], [9.036, 4.975, 24.43], [7.273, 3.982, 18.75], [5.481, 3.885, 20.738], [9.044, 10.222, 24.44], [5.539, 10.223, 24.443], [5.536, 8.853, 22.97], [3.77, 5.233, 20.379], [3.786, 10.26, 22.486], [2.507, 6.765, 15.079], [0.291, 2.485, 22.681], [3.782, 6.263, 24.064], [2.039, 3.602, 22.967], [0.321, 0.08, 20.338], [0.291, 10.263, 22.482], [0.285, 7.737, 22.674], [5.543, 2.165, 24.49], [2.031, 7.415, 24.493], [8.67, 5.528, 16.026], [8.701, 3.246, 14.221], [3.844, 1.628, 19.038], [3.79, 1.016, 24.07], [0.286, 3.977, 18.912], [0.347, 1.777, 13.752], [8.857, 2.627, 17.015], [2.042, 2.165, 24.497], [5.537, 7.413, 24.492], [8.992, 3.898, 20.796], [7.324, 1.443, 18.881], [7.284, 6.266, 24.059], [5.909, 5.38, 16.156], [7.282, 5.011, 22.474], [5.505, 7.961, 19.16], [9.037, 8.853, 22.966], [0.291, 1.014, 24.07], [3.524, 3.916, 15.752], [5.496, 9.135, 20.834], [8.817, 7.861, 19.033], [7.293, 2.486, 22.676], [9.032, 7.415, 24.491], [7.166, 6.699, 18.652], [0.809, 9.493, 18.628], [2.035, 8.853, 22.967], [3.785, 7.736, 22.68], [2.007, 9.149, 20.89], [6.16, 2.202, 14.675], [2.036, 4.973, 24.44], [9.04, 2.166, 24.497], [9.156, 9.118, 20.659], [0.285, 6.267, 24.064], [0.432, 6.884, 16.367], [5.911, 7.163, 11.859], [5.364, 9.087, 16.138], [5.259, 7.941, 16.963], [2.414, 1.51, 16.963], [5.543, 2.576, 17.017], [0.24, 6.901, 18.736], [3.836, 2.844, 13.412], [3.702, 5.592, 16.798], [3.726, 9.286, 18.913], [3.795, 6.677, 18.826], [2.039, 10.024, 16.709], [0.296, 1.494, 18.793], [3.676, 4.158, 18.606], [8.954, 6.399, 20.461], [5.208, 9.332, 12.631], [1.567, 5.326, 16.98], [2.125, 3.835, 20.776], [5.618, 1.154, 20.673], [5.527, 6.427, 20.567], [7.198, 9.192, 18.892], [7.272, 7.039, 15.778], [7.454, 3.461, 15.926], [2.325, 0.315, 14.577], [5.331, 7.995, 12.77], [4.272, 1.926, 15.33]]}, "run_times": ["melt and quench of 2 cells with the learned potential PET-MAD, 64 runs (170 atoms): 2,174 to 5,826 s each on 4 vCPUs (AMD EPYC, Intel Xeon).", "r²SCAN relaxation, 128 runs (170 atoms): 224 to 2,794 s each on 16 vCPUs (AMD EPYC, Intel Xeon).", "HSE06 single point, 4 runs (170 atoms): 547 to 1,471 s each on 16 vCPUs (AMD EPYC, Intel Xeon)."]}